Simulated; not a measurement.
{"formula": "ZrO2", "space_group": "Fm-3m", "property": "relaxed structure and ground state", "method": {"name": "r²SCAN", "program": "dft", "in_general": "The crystal is relaxed with density functional theory in a plane-wave PAW code, using r²SCAN, a meta-GGA functional, with spin. DFT starts from a learned potential's guess (PET-MAD or PET-OMat) where that lies near the starting structure, and from the starting structure too where the guess goes far. A few collinear magnetic orders are tried wherever a moment survives, and the relaxation keeps the starting symmetry unless such an order lowers it. All this is at 0 K, for perfectly ordered crystals, without zero-point energy, spin–orbit coupling, a Hubbard U or long-range dispersion forces.", "caveats": ["Pure ZrO₂ is cubic only when very hot. Cubic crystals measured at room temperature usually hold Y or Ca, with O vacancies. This is the pure oxide."]}, "values": {"volume_Å3_per_atom": 10.99, "density_g_per_cm3": 6.21, "formation_energy_eV_per_atom": -3.686, "cohesive_energy_eV_per_atom": 7.48, "band_gap_eV": 3.89, "least_direct_gap_eV": 4.29, "magnetic_order": "none"}, "structure": {"cell": {"a": 5.089}, "sites": [["Zr", "4a", 0, 0, 0], ["O", "8c", 0.25, 0.25, 0.25]], "relaxed_in": "r²SCAN", "starting_structure": "a measured one from the Crystallography Open Database", "before_relaxation": {"space_group": "Fm-3m", "cell": {"a": 5.09}, "sites": [["Zr", "4a", 0, 0, 0], ["O", "8c", 0.25, 0.25, 0.25]]}}, "measured": ["Measured at an unlisted temperature: a = 5.090 Å (Katz, Journal of the American Ceramic Society 54, 531, 1971; COD 1521753). The relaxed volume is 0.1% smaller."], "notes_on_the_results": {"notes": ["Relaxed ZrO₂: space group Fm-3m, 3 atoms in the primitive cell, 10.99 Å³ per atom, 6.21 g/cm³", "Neighbours: Zr has 8 O at 2.20 Å [ZrO₈ cube]. O has 4 Zr at 2.20 Å. The shortest Zr–Zr distance is 3.60 Å.", "Formation energy: −3.686 eV per atom, from ω-Zr (space group P6/mmm, lower in r²SCAN than its usual form) and O₂ molecules.", "Magnetism: no moments survive from a start with parallel spins.", "Band gap (r²SCAN): 3.89 eV, indirect, from X to Γ. The least direct gap is 4.29 eV, at X."]}, "run_times": {"this_calculation": ["r²SCAN single point, 2 runs (3 atoms): 2 s (7×7×7 k-mesh, spin-polarised) and 2 s (11×11×11 k-mesh) on 4 vCPUs (Intel Xeon 6975P-C).", "r²SCAN relaxation (3 atoms, 7×7×7 k-mesh, 4 steps): 2 s on 4 vCPUs (Intel Xeon 6975P-C).", "r²SCAN single point with band energies, 2 runs (3 atoms, 7×7×7 k-mesh): 1 s (bands at 73 k-points) and 1 s (bands at 5 k-points) on 4 vCPUs.", "Together these used 32 vCPU-seconds."]}}